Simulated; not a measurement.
{"material": "monolayer ZrSe₂ on VS₂", "family": "contacts to monolayer semiconductors", "design": {"channel": "ZrSe2", "contact": "VS2", "face": null}, "system": "monolayer ZrSe₂ on VS₂", "channel": "ZrSe₂", "contact": "VS₂", "contact_structure": "1T", "contact_face": "(0001)", "method": "One unstrained sheet on a slab of the contact, relaxed in r²SCAN+rVV10 by our DFT code, with 0.1 eV of Gaussian smearing, from a structure that the learned potential PET-MAD had chosen and relaxed. The free sheet's HSE06 band edges, with spin–orbit shifts from r²SCAN in VASP, are placed by the electrostatic potential at the sheet's innermost atoms. The values are the cells' weighted mean.", "check_against_measurements": {"summary": "Against published spectra of 18 monolayers on clean conductors (such as those of Bruix et al.), hole barriers were 0.20 eV off (root mean square, and 0.64 at worst), and the change from one channel to another 0.13 eV off, while three monolayer transistors' electron barriers (Xing et al. and Liu et al.) were 0.16 to 0.63 eV under the calculated ones. The change from one contact to another is much less sure: in those spectra it was 0.23 eV off, no better than predicting no change (0.20), and in devices, mostly of thicker flakes that were calculated as one sheet, it was 0.34 eV off against 0.42, a gain that rests on one laboratory's series, with only 5 of 14 large calculated changes measured at half their size or more. One more measured contact gave no result, as its relaxation didn't settle. A later comparison, with one spectrum each of MoSSe, WSSe, PtTe₂, phosphorene, arsenene and PbI₂ (such as that of Sakano et al.), was worse: their hole barriers were 0.38 eV off (0.73 for phosphorene), and a change of channel 0.41 eV, against 0.73 for predicting none. Beyond those, only the dichalcogenides of Mo and W, PtSe₂, InSe and GaSe were compared. The other properties, the metallic compounds and most of the other contacts weren't.", "properties": {"electron barrier": {"bar": "missed, with an error of 0.23 eV in a change of contact in spectra, against 0.20 for predicting no change, though it met the bar in devices and, over all the spectra, for a change of channel", "least_change_taken_as_resolved": "0.45 eV"}, "hole barrier": {"bar": "missed, with an error of 0.23 eV in a change of contact in spectra, against 0.20 for predicting no change, though it met the bar in devices and, over all the spectra, for a change of channel", "least_change_taken_as_resolved": "0.45 eV"}}, "failed": {"a barrier's change between two contacts, against spectra": "an error in a change of 0.23 eV, against a bar of 0.40 and 0.20 for predicting no change, though it beat that against devices"}}, "limits": "This is an ideal, clean and static contact to an undoped sheet, unlike a metal that is evaporated straight onto one. The free sheet's edges are moved rigidly, which leaves out the contact's screening of the gap and the mixing of their states. Barriers read from transistors can be far lower. Only pure Fe, Co and Ni have spin, and no charge density wave is looked for, though a contact's free top layer can relax into one. The sheet can shift one thin slab's work function by up to about 0.3 eV.", "definitions": "The electron barrier is the sheet's conduction edge less the Fermi level, and the hole barrier the Fermi level less its valence edge. The spacing is between the two facing planes of atoms. The work of separation parts the two without letting either relax.", "free_sheet": {"structure": "1T", "lattice_A": [3.792, 3.792], "ionisation_energy_eV": 6.015, "electron_affinity_eV": 4.972}, "values": {"electron_barrier_eV": 0.6, "hole_barrier_eV": 0.442, "work_function_of_slab_underside_eV": 5.681, "vacuum_level_change_on_adding_sheet_eV": -0.113, "rigid_work_of_separation_J_per_m2": 0.278, "spacing_between_outer_planes_A": 3.288}, "cells": [{"contact_thickness": "2 layers", "contact_strains": [-0.0088, -0.0088], "area_A2": 112.09, "weight": 0.782, "values": {"electron_barrier_eV": 0.579, "hole_barrier_eV": 0.463, "work_function_of_slab_underside_eV": 5.651, "vacuum_level_change_on_adding_sheet_eV": -0.105, "rigid_work_of_separation_J_per_m2": 0.28, "spacing_between_outer_planes_A": 3.289}, "largest_force_eV_per_A": 0.025, "structure_from_learned_potential": {"cell_A": [[11.377, 0.0, 0.0], [-5.688, 9.853, 0.0], [0.0, 0.0, 29.461]], "symbols": ["Zr", "Se", "Se", "Zr", "Se", "Se", "Zr", "Se", "Se", "Zr", "Se", "Se", "Zr", "Se", "Se", "Zr", "Se", "Se", "Zr", "Se", "Se", "Zr", "Se", "Se", "Zr", "Se", "Se", "S", "S", "S", "S", "S", "S", "S", "S", "S", "S", "S", "S", "S", "V", "V", "V", "V", "V", "V", "V", "V", "V", "V", "V", "V", "V", "S", "S", "S", "S", "S", "S", "S", "S", "S", "S", "S", "S", "S", "S", "S", "S", "S", "S", "S", "S", "S", "S", "S", "S", "S", "S", "V", "V", "V", "V", "V", "V", "V", "V", "V", "V", "V", "V", "V", "S", "S", "S", "S", "S", "S", "S", "S", "S", "S", "S", "S", "S"], "positions_A": [[9.579, 0.358, 20.894], [9.582, 2.553, 22.454], [11.481, 1.461, 19.325], [7.682, 3.641, 20.897], [7.681, 5.837, 22.457], [9.574, 4.739, 19.337], [5.783, 6.927, 20.894], [5.788, 9.124, 22.455], [7.69, 8.035, 19.342], [13.372, 0.359, 20.9], [13.373, 2.556, 22.46], [15.28, 1.46, 19.334], [11.476, 3.638, 20.895], [11.483, 5.836, 22.458], [13.377, 4.734, 19.328], [9.58, 6.924, 20.908], [9.583, 9.125, 22.46], [11.484, 8.018, 19.339], [17.167, 0.358, 20.9], [17.168, 2.554, 22.46], [19.063, 1.453, 19.325], [15.268, 3.642, 20.902], [15.272, 5.84, 22.457], [17.16, 4.742, 19.329], [13.372, 6.923, 20.893], [13.379, 9.121, 22.455], [15.274, 8.027, 19.322], [-0.001, -0.008, 15.99], [3.052, 0.748, 15.972], [0.871, 3.039, 15.995], [-1.313, 5.326, 15.954], [-3.498, 7.578, 15.943], [6.114, 1.521, 15.992], [3.933, 3.794, 16.002], [1.736, 6.08, 15.985], [-0.457, 8.344, 15.949], [9.191, 2.286, 15.998], [7.012, 4.559, 15.978], [4.816, 6.823, 15.99], [2.61, 9.103, 15.997], [1.296, 1.272, 14.526], [4.362, 2.03, 14.528], [2.187, 4.305, 14.535], [0.007, 6.581, 14.492], [-2.2, 8.852, 14.48], [7.437, 2.776, 14.533], [5.246, 5.047, 14.53], [3.066, 7.336, 14.534], [0.872, 9.614, 14.518], [-0.874, 3.541, 14.521], [-3.066, 5.806, 14.486], [6.114, 8.084, 14.508], [9.622, 0.511, 14.542], [-0.445, 1.771, 13.067], [2.618, 2.536, 13.07], [0.442, 4.8, 13.057], [-1.752, 7.079, 13.03], [-3.955, 9.36, 13.046], [5.685, 3.288, 13.07], [3.498, 5.564, 13.073], [1.32, 7.846, 13.054], [4.813, 0.271, 13.05], [8.75, 4.034, 13.054], [6.55, 6.315, 13.05], [4.365, 8.6, 13.066], [7.878, 1.019, 13.068], [0.0, 0.0, 9.924], [3.063, 0.758, 9.924], [0.875, 3.032, 9.924], [-1.313, 5.305, 9.924], [-3.501, 7.579, 9.924], [6.126, 1.516, 9.924], [3.938, 3.79, 9.924], [1.75, 6.063, 9.924], [-0.438, 8.337, 9.924], [9.189, 2.274, 9.924], [7.001, 4.547, 9.924], [4.813, 6.821, 9.924], [2.625, 9.095, 9.924], [1.313, 1.263, 8.464], [4.376, 2.021, 8.464], [2.188, 4.295, 8.464], [0.0, 6.568, 8.464], [-2.188, 8.842, 8.464], [7.439, 2.779, 8.464], [5.251, 5.053, 8.464], [3.063, 7.326, 8.464], [0.875, 9.6, 8.464], [-0.875, 3.537, 8.464], [-3.063, 5.811, 8.464], [6.126, 8.084, 8.464], [9.627, 0.505, 8.464], [-0.438, 1.768, 7.0], [2.625, 2.526, 7.0], [0.438, 4.8, 7.0], [-1.75, 7.074, 7.0], [-3.938, 9.347, 7.0], [5.688, 3.284, 7.0], [3.501, 5.558, 7.0], [1.313, 7.832, 7.0], [4.813, 0.253, 7.0], [8.752, 4.042, 7.0], [6.564, 6.316, 7.0], [4.376, 8.59, 7.0], [7.876, 1.01, 7.0]]}, "structure_after_dft": {"cell_A": [[11.377, 0.0, 0.0], [-5.688, 9.853, 0.0], [0.0, 0.0, 29.461]], "symbols": ["Zr", "Se", "Se", "Zr", "Se", "Se", "Zr", "Se", "Se", "Zr", "Se", "Se", "Zr", "Se", "Se", "Zr", "Se", "Se", "Zr", "Se", "Se", "Zr", "Se", "Se", "Zr", "Se", "Se", "S", "S", "S", "S", "S", "S", "S", "S", "S", "S", "S", "S", "S", "V", "V", "V", "V", "V", "V", "V", "V", "V", "V", "V", "V", "V", "S", "S", "S", "S", "S", "S", "S", "S", "S", "S", "S", "S", "S", "S", "S", "S", "S", "S", "S", "S", "S", "S", "S", "S", "S", "S", "V", "V", "V", "V", "V", "V", "V", "V", "V", "V", "V", "V", "V", "S", "S", "S", "S", "S", "S", "S", "S", "S", "S", "S", "S", "S"], "positions_A": [[9.584, 0.363, 20.776], [9.58, 2.549, 22.347], [11.482, 1.463, 19.211], [7.683, 3.643, 20.783], [7.687, 5.835, 22.35], [9.575, 4.736, 19.222], [5.793, 6.931, 20.787], [5.789, 9.126, 22.348], [7.686, 8.034, 19.227], [13.374, 0.367, 20.786], [13.37, 2.552, 22.358], [15.28, 1.466, 19.226], [11.477, 3.65, 20.785], [11.478, 5.836, 22.351], [13.379, 4.734, 19.226], [9.583, 6.931, 20.784], [9.585, 9.121, 22.349], [11.488, 8.019, 19.225], [17.168, 0.36, 20.784], [17.173, 2.547, 22.356], [19.064, 1.456, 19.209], [15.271, 3.647, 20.799], [15.274, 5.841, 22.359], [17.158, 4.744, 19.225], [13.381, 6.93, 20.787], [13.381, 9.123, 22.348], [15.273, 8.025, 19.214], [-0.008, -0.026, 15.944], [3.03, 0.761, 15.928], [0.888, 3.037, 15.955], [-1.279, 5.32, 15.881], [-3.505, 7.557, 15.863], [6.107, 1.537, 15.947], [3.932, 3.788, 15.981], [1.768, 6.087, 15.95], [-0.452, 8.362, 15.872], [9.209, 2.279, 15.958], [7.018, 4.53, 15.933], [4.813, 6.795, 15.95], [2.611, 9.106, 15.953], [1.213, 1.244, 14.488], [4.269, 2.07, 14.458], [2.244, 4.356, 14.465], [0.112, 6.635, 14.447], [-2.265, 8.897, 14.437], [7.519, 2.745, 14.493], [5.253, 4.941, 14.463], [3.086, 7.377, 14.484], [0.866, 9.74, 14.479], [-0.769, 3.496, 14.472], [-3.026, 5.715, 14.449], [6.029, 7.994, 14.46], [9.603, 0.492, 14.496], [-0.443, 1.754, 12.996], [2.601, 2.534, 13.018], [0.461, 4.804, 13.018], [-1.74, 7.075, 13.035], [-3.983, 9.346, 13.009], [5.693, 3.268, 13.021], [3.511, 5.566, 13.02], [1.335, 7.872, 13.006], [4.806, 0.284, 13.016], [8.778, 4.008, 13.001], [6.556, 6.288, 13.021], [4.356, 8.594, 12.995], [7.89, 1.025, 12.993], [0.0, 0.0, 10.042], [3.063, 0.758, 10.042], [0.875, 3.032, 10.042], [-1.313, 5.305, 10.042], [-3.501, 7.579, 10.042], [6.126, 1.516, 10.042], [3.938, 3.79, 10.042], [1.75, 6.063, 10.042], [-0.438, 8.337, 10.042], [9.189, 2.274, 10.042], [7.001, 4.547, 10.042], [4.813, 6.821, 10.042], [2.625, 9.095, 10.042], [1.313, 1.263, 8.59], [4.376, 2.021, 8.59], [2.188, 4.295, 8.59], [0.0, 6.568, 8.59], [-2.188, 8.842, 8.59], [7.439, 2.779, 8.59], [5.251, 5.053, 8.59], [3.063, 7.326, 8.59], [0.875, 9.6, 8.59], [-0.875, 3.537, 8.59], [-3.063, 5.811, 8.59], [6.126, 8.084, 8.59], [9.627, 0.505, 8.59], [-0.438, 1.768, 7.124], [2.625, 2.526, 7.124], [0.438, 4.8, 7.124], [-1.75, 7.074, 7.124], [-3.938, 9.347, 7.124], [5.688, 3.284, 7.124], [3.501, 5.558, 7.124], [1.313, 7.832, 7.124], [4.813, 0.253, 7.124], [8.752, 4.042, 7.124], [6.564, 6.316, 7.124], [4.376, 8.59, 7.124], [7.876, 1.01, 7.124]]}}, {"contact_thickness": "2 layers", "contact_strains": [0.0316, 0.0316], "area_A2": 37.36, "weight": 0.218, "values": {"electron_barrier_eV": 0.677, "hole_barrier_eV": 0.365, "work_function_of_slab_underside_eV": 5.789, "vacuum_level_change_on_adding_sheet_eV": -0.145, "rigid_work_of_separation_J_per_m2": 0.27, "spacing_between_outer_planes_A": 3.286}, "largest_force_eV_per_A": 0.008, "structure_from_learned_potential": {"cell_A": [[0.0, 6.568, 0.0], [-5.688, -3.284, 0.0], [0.0, 0.0, 29.045]], "symbols": ["Zr", "Se", "Se", "Zr", "Se", "Se", "Zr", "Se", "Se", "S", "S", "S", "S", "V", "V", "V", "V", "S", "S", "S", "S", "S", "S", "S", "S", "V", "V", "V", "V", "S", "S", "S", "S"], "positions_A": [[-6.709, 3.884, 20.484], [-6.709, 6.083, 22.045], [-4.81, 4.986, 18.91], [-2.921, 3.892, 20.485], [-2.917, 6.084, 22.044], [-1.019, 4.986, 18.911], [-4.821, 7.168, 20.483], [-4.813, 9.368, 22.044], [-2.917, 8.272, 18.936], [-0.016, 3.308, 15.612], [-2.859, 1.666, 15.59], [-0.015, 0.023, 15.612], [-2.86, -1.619, 15.612], [-0.963, 1.667, 14.189], [-3.809, 0.022, 14.192], [-0.964, 4.95, 14.195], [-3.81, 3.309, 14.19], [-4.753, -1.623, 12.782], [-1.909, 0.017, 12.782], [-4.754, 1.66, 12.782], [-1.909, 3.304, 12.781], [0.0, 3.284, 9.828], [-2.844, 1.642, 9.828], [0.0, 0.0, 9.828], [-2.844, -1.642, 9.828], [-0.948, 1.642, 8.416], [-3.792, 0.0, 8.416], [-0.948, 4.926, 8.416], [-3.792, 3.284, 8.416], [-4.74, -1.642, 7.0], [-1.896, 0.0, 7.0], [-4.74, 1.642, 7.0], [-1.896, 3.284, 7.0]]}, "structure_after_dft": {"cell_A": [[0.0, 6.568, 0.0], [-5.688, -3.284, 0.0], [0.0, 0.0, 29.045]], "symbols": ["Zr", "Se", "Se", "Zr", "Se", "Se", "Zr", "Se", "Se", "S", "S", "S", "S", "V", "V", "V", "V", "S", "S", "S", "S", "S", "S", "S", "S", "V", "V", "V", "V", "S", "S", "S", "S"], "positions_A": [[-6.705, 3.89, 20.441], [-6.706, 6.08, 22.01], [-4.811, 4.986, 18.87], [-2.915, 3.894, 20.444], [-2.915, 6.079, 22.01], [-1.019, 4.985, 18.873], [-4.814, 7.175, 20.445], [-4.814, 9.366, 22.01], [-2.917, 8.271, 18.892], [-0.011, 3.299, 15.6], [-2.852, 1.655, 15.572], [-0.008, 0.013, 15.6], [-2.854, -1.627, 15.6], [-0.954, 1.656, 14.178], [-3.803, 0.012, 14.179], [-0.957, 4.941, 14.179], [-3.803, 3.3, 14.178], [-4.749, -1.628, 12.769], [-1.905, 0.012, 12.77], [-4.751, 1.656, 12.77], [-1.904, 3.299, 12.77], [0.0, 3.284, 9.867], [-2.844, 1.642, 9.867], [0.0, 0.0, 9.867], [-2.844, -1.642, 9.867], [-0.948, 1.642, 8.462], [-3.792, 0.0, 8.462], [-0.948, 4.926, 8.462], [-3.792, 3.284, 8.462], [-4.74, -1.642, 7.042], [-1.896, 0.0, 7.042], [-4.74, 1.642, 7.042], [-1.896, 3.284, 7.042]]}}], "notes_on_the_results": {"notes": ["in the first cell, the contact's top layer has distorted, by up to 0.14 Å, as in a charge density wave that fits this cell or by the sheet's pull, while the slab's bottom was held flat, so the barriers and the step in the vacuum level include any change that this makes in the contact"]}, "run_times": ["starting structure from the learned potential PET-MAD, 2 runs (33 to 105 atoms): 19 to 45 s each on 16 vCPUs (AMD EPYC, Intel Xeon).", "r²SCAN+rVV10 relaxation in our DFT code (105 atoms): 445 s on 60 vCPUs (AMD EPYC).", "r²SCAN+rVV10 single point in our DFT code (105 atoms): 130 s on 60 vCPUs (AMD EPYC).", "r²SCAN+rVV10 single points on the whole and its two parts in our DFT code (105 atoms): 153 s on 60 vCPUs (AMD EPYC).", "r²SCAN+rVV10 relaxation in our DFT code (33 atoms): 113 s on 16 vCPUs (AMD EPYC).", "r²SCAN+rVV10 single point in our DFT code (33 atoms): 79 s on 16 vCPUs (Intel Xeon).", "r²SCAN+rVV10 single points on the whole and its two parts in our DFT code (33 atoms): 59 s on 16 vCPUs (AMD EPYC)."]}